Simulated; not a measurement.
{"formula": "Fe2RhIr6", "space_group": "P-1", "property": "Bader charges", "method": {"name": "r²SCAN, with Bader's analysis of the density", "program": "our DFT code", "known_error": "In our tests on over 100 crystals, our DFT code's and VASP's mean charges of an element differed by 0.01 e in the median, and by about 0.3 e at most, in perchlorates, where our DFT code's match a calculation with all the electrons."}, "notes": ["Sites are numbered by element in the order of the structure's list, and are given only where an element's atoms differ by 0.05 e or more.", "A Bader charge is not an oxidation state: in a salt it's usually smaller, and in an alloy it also counts how the atoms share the space.", "Our own script averages the atoms' charges, and gives any maximum of the density on a bond between two like atoms of a non-metal or metalloid to those atoms.", "Electrons between the atoms, as in an electride, count as an atom's unless the density has a maximum there.", "The values leave out spin–orbit coupling.", "The remaining notes are on the crystal's structure and ground state.", "r²SCAN puts the magnetic metals Cr, Fe and Co too low in energy beside many of their compounds, so one that has been made can seem unstable, most of all where that element is among its competing phases.", "r²SCAN can give a metal moments that are too large, or that the real one lacks, and can choose the wrong order."], "values": {"mean_charges_e": {"Fe": 0.77, "Rh": 0.0, "Ir": -0.26}, "charges_of_unlike_sites_e": {"Ir1": -0.29, "Ir2": -0.29, "Ir3": -0.19}, "mean_basin_volumes_Å3": {"Fe": 9.4, "Rh": 13.3, "Ir": 15.3}}, "structure": {"cell": {"a": 4.665, "b": 4.682, "c": 6.732, "alpha": 83.37, "beta": 76.52, "gamma": 59.94}, "sites": [["Fe", "2i", 0.4475, 0.6636, 0.6641], ["Rh", "1a", 0, 0, 0], ["Ir", "2i", 0.1128, 0.337, 0.6644], ["Ir", "2i", 0.2222, 0.9999, 0.3363], ["Ir", "2i", 0.3353, 0.3342, 0.9947]], "relaxed_in": "r²SCAN", "starting_structure": "a calculated one from the Alexandria database"}, "ground_state": {"method": "r²SCAN", "program": "our DFT code", "energy_above_hull_meV_per_atom": 63, "magnetic_order": "antiferromagnetic"}, "run_times": {"this_property": ["Our DFT code, r²SCAN single point with Bader charges (18 atoms, 396 k-points, spin-polarised): 1.7 min on 16 vCPUs (AMD EPYC)."]}}